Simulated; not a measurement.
{"formula": "NaNi(CO3)(SO4)", "space_group": "P2_1", "property": "refractive index and optical absorption", "method": {"name": "r²SCAN+U by independent particles, moved to HSE06's gap, without excitons, local fields, phonons or spin–orbit coupling", "program": "dft", "known_error": "We have no test on magnets, and in our tests on 54 other crystals with direct gaps over 1.2 eV, it missed the refractive index measured below the gap by 3% on average."}, "notes": ["The onsets share the error of HSE06's gap. In our tests on 44 magnetic insulators of 3d metals, HSE06 missed the measured gap, mostly an edge of absorption, by 0.7 eV on average, and was usually too wide.", "The remaining notes are on the crystal's structure and ground state.", "In our tests on oxides of divalent Mn or Ni, the gap in r²SCAN with a U was mostly too narrow, by up to 1.8 eV.", "r²SCAN+U can choose the wrong magnetic order, or give one to a crystal that really has none."], "caution": "Some of these results are doubtful; see the notes after them.", "structure": {"cell": {"a": 5.003, "b": 6.47, "c": 9.028, "beta": 88.92}, "sites": [["Na", "2a", 0.2152, 0, 0.2667], ["Ni", "2a", 0.2285, 0.2048, 0.8518], ["C", "2a", 0.3259, 0.2036, 0.5913], ["S", "2a", 0.2882, 0.7115, 0.9263], ["O", "2a", 0.0877, 0.2139, 0.6501], ["O", "2a", 0.1462, 0.7188, 0.0714], ["O", "2a", 0.2122, 0.5269, 0.8405], ["O", "2a", 0.2268, 0.8913, 0.8355], ["O", "2a", 0.3743, 0.1862, 0.4581], ["O", "2a", 0.4183, 0.1989, 0.0441], ["O", "2a", 0.5051, 0.2117, 0.6932]], "relaxed_in": "r²SCAN+U (U = 2.4 eV on Ni)", "starting_structure": "a calculated one from the Materials Project"}, "values": {"refractive_index_at_long_wavelengths": 1.75, "electronic_permittivity": 3.07, "refractive_index_at_589_nm": 2.01, "refractive_index_at_589_nm_by_polarisation": {"along b": 1.57, "at 9° from a": 1.86, "nearly perpendicular to the ab plane": 2.5}, "birefringence_at_long_wavelengths": 0.456, "birefringence_at_589_nm": 0.937, "abbe_number": null, "onset_of_direct_absorption_at_1_per_μm_eV": 2.27, "onset_above_band_gap_eV": 0.07, "onset_of_direct_absorption_at_10_per_μm_eV": 2.37, "direct_absorption_at_589_nm_per_μm": 0, "efficiency_of_an_ideal_solar_cell_0.5_μm_thick_by_direct_absorption_percent": 16.4}, "ground_state": {"method": "r²SCAN+U", "program": "dft", "energy_above_hull_meV_per_atom": 89, "magnetic_order": "antiferromagnetic"}, "notes_on_the_results": {"notes": ["Every transition is moved up by 1.13 eV, which makes the least direct gap 2.25 eV, as in HSE06. The band gap in HSE06 is 2.20 eV, and without phonons nothing is absorbed between the two.", "The transition across r²SCAN+U's least direct gap is forbidden or nearly so: its Kane energy 2|p|²/m is under 0.01 eV. No transition at that point up to 3.0 eV higher has a mean Kane energy of 1 eV.", "Some polarisation reaches 1 per μm at 2.26 eV, and at 2.35 eV all of them do, a spread of 0.09 eV. The first polarisation lies at 31° from c and the last along b, 84° apart.", "Up to 9 eV, the mean ε₂, smoothed by 0.1 eV, has 6 peaks, of which the lowest in energy and the most prominent are 3.3 at 2.7 eV, 1.1 at 4.3 eV, 1.5 at 5.7 eV and 0.81 at 7.8 eV.", "The mean index doesn't rise from 656 nm to 486, where it is 1.91 and 1.87, so it has no Abbe number.", "Sunlight (AM1.5G) offers 10.6 mA/cm² above the band gap of 2.20 eV, of which a film 500 nm thick on a mirror, with no reflection at its front, absorbs 9.4 by direct transitions. With only the radiative loss of a perfect absorber with that gap, a film's efficiency would be 16.4%. That is as uncertain as the absorption near the edge.", "The shift exceeds the gap that it corrects, so the strength of the absorption near the edge is uncertain. Where that absorption is strong, the index is uncertain too, even at long wavelengths. In a magnet one shift for all transitions is crude, and those within an ion's own shell, which colour many such crystals, are missing.", "The remaining notes are on the crystal's structure and ground state.", "The crystal's relaxation moved far from the starting structure."]}, "run_times": {"this_property": ["HSE06 single point with band energies (44 atoms, 16 k-points, bands at 5 k-points, spin-polarised): 3.3 min on 32 vCPUs (Intel Xeon).", "r²SCAN+U single point with independent-particle optics (44 atoms, 64 k-points, 305 bands, k·p interpolation between the k-points, spin-polarised): 9.8 min on 16 vCPUs (Intel Xeon).", "r²SCAN+U single point with independent-particle optics (44 atoms, 64 k-points, 1 k-point for the optics, 76 empty bands, spin-polarised): 5.1 min on 16 vCPUs (Intel Xeon).", "Together these used 5.7 vCPU-hours."]}}